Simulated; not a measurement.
{"material": "amorphous Tb₂O₃ on monolayer WS₂", "family": "amorphous insulators on monolayer channels", "design": {"channel": "WS2", "host": "Tb", "guest": null, "share": 0.3, "nitrogen": 0}, "what": "one periodic stack of amorphous Tb₂O₃ and monolayer WS₂, with two interfaces", "formula": "Tb42W12H8O67S24", "method": "A stack is periodic, with one perfect trigonal prismatic sheet of 12 formula units between the two faces of a film of the insulator. The film was melted and quenched alone by the learned potential PET-MAD, with every mass set to 25 u, and four hydrogens on each face, which extra anions balance (two H₂O in an oxide). Restraints kept it within 21 Å, the anions apart, and each hydrogen on an anion near its face. That potential, with D3's dispersion, laid the sheet on the film and set the stack's height. Then r²SCAN+rVV10 relaxed its atoms for up to about eight steps at Γ, and r²SCAN at one other k-point lined up the sheet and the film's middle by the potentials at their atoms. The insulator's edges are medians over 6 cells of the glass alone, which PET-MAD quenched and r²SCAN relaxed. They are from PBE0 with 1/ε∞ of exact exchange, in one snapshot of PET-MAD's zero-point and 300 K vibrations. The sheet is cut from the 2H crystal, as r²SCAN+rVV10 relaxes that. Its edges are the free sheet's in HSE06, each moved as spin–orbit coupling moves r²SCAN's. The code is our DFT code, but for the crystal, the spin–orbit shifts and the glass's ε∞, which are VASP's.", "check_against_measurements": {"summary": "This method failed its check, against 20 barriers for holes by photoemission on MoS₂ and WS₂ of one or more layers. A change of insulator was 1.31 eV off (root mean square), where 0.5 was allowed and predicting no change gives 1.28. The values were 1.0 eV off, and the worst, one each of TiO₂ and ZnO, 2.5 eV. Three changes of channel on silica were 0.95 eV off, against 0.57. Six conduction edges by internal photoemission were from 0.4 eV too low to 1.4 eV too high. These figures are from before hydrogen was tethered to the anions in the melt. The channel's gap, which the barrier for electrons subtracts, is unchecked, as are the density, the permittivity and the bonds.", "properties": {}}, "known_limit": "Where our DFT code holds a lanthanide's 4f shell in the core, it uses pslibrary's PAW files with an added f projector. That projector was set by agreement with VASP, so a repeat in VASP isn't wholly independent.", "caveats": ["The barriers rest on the dipoles of the film's faces, which the potential and the assumed amount of hydrogen set, and the standard errors leave that out. The potential feels no long-range field, and nothing keeps a film unpolarised. So a stack's barriers are for the film's middle, between faces whose own can differ by 2 eV. An insulator that is grown on a sheet may meet it quite differently, and its screening of the sheet's gap isn't included.", "A stack has a gap if r²SCAN gives it over 0.3 eV at its one k-point. The others are averaged in, and the mean is unsound if they are the majority.", "The learned potential treated Tb as Y. DFT has Tb with its 4f shell in the core, so the edges leave out any 4f levels.", "By our own rule, a cell is partly crystallised if its cations' strongest Bragg peak is over half a perfect crystal's. Glassy ones have 0.15 to 0.4 of it, and some lie between.", "The hybrid's gaps of these glasses can miss those of real films by about 2 eV either way. Silica's is 9.9 eV against a measured 8.9 (Afanas'ev and Stesmans, 2000).", "The quick quench leaves defects in some films, such as molecules of water, or silicon with under four anions."], "this_stack": {"electron_barrier_ev": 2.637, "hole_barrier_ev": 0.431, "r2scan_gap_at_one_k_point_ev": 1.683}, "mean_of_all_stacks": {"electron_barrier_ev": 2.764, "hole_barrier_ev": 0.304, "percent_with_a_gap": 100.0}, "partly_crystallised": false, "strongest_bragg_peak_of_the_cations": 0.382, "closest_pair_across_without_hydrogen": {"atoms": "S–O", "angstrom": 2.88}, "hydrogens_on_no_anion": 0, "oxygens_with_two_or_more_hydrogens": 0, "quench_ps": 13.8, "structure_from_learned_potential": {"lattice_angstrom": [[10.97, 0.0, 0.0], [-5.485, 9.5, 0.0], [0.0, 0.0, 24.024]], "sites_fractional": [["W", 0.1483, 0.6231, 0.0465], ["S", 0.8154, 0.2898, 0.98], ["S", 0.811, 0.2861, 0.1094], ["W", 0.3149, 0.9561, 0.0468], ["S", 0.982, 0.624, 0.9815], ["S", 0.9797, 0.6235, 0.1099], ["W", 0.1475, 0.1231, 0.0472], ["S", 0.8148, 0.7903, 0.9815], ["S", 0.8153, 0.791, 0.112], ["W", 0.3147, 0.4568, 0.0478], ["S", 0.982, 0.1232, 0.9817], ["S", 0.98, 0.1233, 0.1116], ["W", 0.4808, 0.7892, 0.0472], ["S", 0.1483, 0.4564, 0.9821], ["S", 0.1454, 0.4561, 0.1123], ["W", 0.4795, 0.2891, 0.0465], ["S", 0.1488, 0.9568, 0.9824], ["S", 0.1485, 0.9561, 0.1113], ["W", 0.6478, 0.6244, 0.0468], ["S", 0.3126, 0.2897, 0.9822], ["S", 0.3135, 0.2889, 0.1128], ["W", 0.8144, 0.9565, 0.0466], ["S", 0.4802, 0.6226, 0.9822], ["S", 0.482, 0.6241, 0.1126], ["W", 0.6463, 0.1218, 0.0446], ["S", 0.3141, 0.7889, 0.982], ["S", 0.3132, 0.7891, 0.1127], ["W", 0.8136, 0.4545, 0.0456], ["S", 0.4786, 0.1229, 0.9804], ["S", 0.483, 0.124, 0.1107], ["W", 0.9811, 0.7912, 0.0464], ["S", 0.6471, 0.4569, 0.9812], ["S", 0.648, 0.456, 0.1104], ["W", 0.9801, 0.2889, 0.0464], ["S", 0.6469, 0.954, 0.981], ["S", 0.6479, 0.9582, 0.1112], ["O", 0.0539, 0.4833, 0.5016], ["Tb", 0.2506, 0.4509, 0.5215], ["Tb", 0.09, 0.2564, 0.644], ["Tb", 0.923, 0.573, 0.3518], ["O", 0.512, 0.8484, 0.7999], ["Tb", 0.9115, 0.5467, 0.5478], ["O", 0.6781, 0.6374, 0.255], ["O", 0.8643, 0.501, 0.8472], ["Tb", 0.2711, 0.3541, 0.7801], ["O", 0.2004, 0.5035, 0.8385], ["O", 0.3797, 0.2168, 0.4643], ["O", 0.0638, 0.9764, 0.2327], ["O", 0.4135, 0.3082, 0.8321], ["Tb", 0.7267, 0.4729, 0.2309], ["Tb", 0.3705, 0.1797, 0.6847], ["O", 0.8671, 0.5717, 0.4508], ["Tb", 0.2918, 0.7039, 0.7839], ["O", 0.0366, 0.9215, 0.5303], ["O", 0.4239, 0.6514, 0.3442], ["O", 0.0368, 0.2075, 0.2483], ["O", 0.8676, 0.8286, 0.7954], ["O", 0.4947, 0.3377, 0.2616], ["Tb", 0.0044, 0.8655, 0.6203], ["O", 0.5753, 0.0364, 0.657], ["Tb", 0.7047, 0.2391, 0.6073], ["Tb", 0.969, 0.3629, 0.8021], ["Tb", 0.9618, 0.6947, 0.7822], ["Tb", 0.4996, 0.5122, 0.3106], ["Tb", 0.9322, 0.0686, 0.5259], ["O", 0.1995, 0.4841, 0.6161], ["O", 0.603, 0.9005, 0.4051], ["O", 0.7217, 0.3367, 0.5251], ["O", 0.7489, 0.9652, 0.7366], ["Tb", 0.2129, 0.8829, 0.3549], ["O", 0.9899, 0.0266, 0.6699], ["Tb", 0.9443, 0.8167, 0.4494], ["Tb", 0.8714, 0.8226, 0.279], ["Tb", 0.831, 0.0442, 0.3905], ["O", 0.3603, 0.0545, 0.2418], ["O", 0.3186, 0.3495, 0.6825], ["Tb", 0.5322, 0.8822, 0.3175], ["Tb", 0.0846, 0.6076, 0.2247], ["Tb", 0.6252, 0.3522, 0.8087], ["O", 0.642, 0.689, 0.6758], ["O", 0.0403, 0.2123, 0.8327], ["O", 0.9646, 0.7937, 0.3573], ["O", 0.0559, 0.4942, 0.2976], ["O", 0.1291, 0.7187, 0.5794], ["Tb", 0.2503, 0.19, 0.2603], ["O", 0.102, 0.0333, 0.8739], ["Tb", 0.7329, 0.5402, 0.6694], ["Tb", 0.5364, 0.1963, 0.3239], ["O", 0.1391, 0.6573, 0.3907], ["Tb", 0.8765, 0.2747, 0.2779], ["O", 0.5761, 0.5122, 0.3916], ["O", 0.6408, 0.2505, 0.4141], ["O", 0.7091, 0.5387, 0.7608], ["O", 0.9297, 0.276, 0.372], ["Tb", 0.3781, 0.8724, 0.6115], ["Tb", 0.6459, 0.7407, 0.7678], ["O", 0.0563, 0.5573, 0.7543], ["Tb", 0.1958, 0.4929, 0.3619], ["O", 0.5149, 0.7744, 0.6014], ["O", 0.2849, 0.7962, 0.2728], ["O", 0.7436, 0.2379, 0.794], ["O", 0.8725, 0.445, 0.6309], ["Tb", 0.2603, 0.054, 0.5257], ["O", 0.4085, 0.5786, 0.7569], ["O", 0.3644, 0.6733, 0.4814], ["O", 0.8878, 0.4132, 0.2071], ["Tb", 0.5301, 0.6767, 0.4314], ["O", 0.863, 0.1631, 0.6037], ["O", 0.8009, 0.6425, 0.5845], ["Tb", 0.8636, 0.334, 0.451], ["Tb", 0.6499, 0.7036, 0.5568], ["O", 0.1474, 0.2225, 0.5527], ["Tb", 0.5989, 0.0423, 0.7547], ["Tb", 0.4017, 0.5871, 0.666], ["O", 0.2709, 0.3512, 0.3234], ["O", 0.3097, 0.7317, 0.6885], ["O", 0.5783, 0.3201, 0.6489], ["O", 0.0079, 0.0499, 0.4324], ["O", 0.7603, 0.9198, 0.3142], ["O", 0.185, 0.9009, 0.4459], ["O", 0.1906, 0.8319, 0.8071], ["Tb", 0.9739, 0.0447, 0.7619], ["Tb", 0.5446, 0.0364, 0.4508], ["Tb", 0.7322, 0.9526, 0.6471], ["O", 0.0505, 0.2899, 0.7318], ["Tb", 0.0843, 0.5877, 0.6641], ["Tb", 0.2822, 0.0605, 0.8234], ["O", 0.9414, 0.6608, 0.2594], ["O", 0.2697, 0.1027, 0.3378], ["O", 0.9664, 0.7088, 0.6883], ["Tb", 0.2248, 0.2103, 0.4052], ["O", 0.4011, 0.9564, 0.524], ["O", 0.825, 0.8991, 0.5825], ["O", 0.7848, 0.1173, 0.4739], ["O", 0.2027, 0.1213, 0.7555], ["O", 0.4673, 0.1415, 0.7615], ["O", 0.266, 0.0144, 0.6199], ["O", 0.7391, 0.7936, 0.4731], ["O", 0.6537, 0.1051, 0.2879], ["O", 0.7512, 0.3919, 0.3096], ["Tb", 0.5913, 0.4001, 0.4649], ["O", 0.2146, 0.3889, 0.4352], ["O", 0.4932, 0.5161, 0.5102], ["Tb", 0.2028, 0.7202, 0.4818], ["O", 0.4363, 0.9838, 0.3681], ["H", 0.9938, 0.1374, 0.2194], ["H", 0.3142, 0.8886, 0.2539], ["H", 0.4191, 0.0789, 0.2092], ["H", 0.108, 0.9338, 0.212], ["H", 0.0564, 0.1593, 0.8621], ["H", 0.0207, 0.9506, 0.8816], ["H", 0.8846, 0.5237, 0.886], ["H", 0.2158, 0.4914, 0.8771]]}, "structure_after_r2scan": {"lattice_angstrom": [[10.97, 0.0, 0.0], [-5.485, 9.5, 0.0], [0.0, 0.0, 24.024]], "sites_fractional": [["W", 0.1359, 0.5772, 0.0409], ["S", 0.8021, 0.2439, 0.9745], ["S", 0.7994, 0.2416, 0.1061], ["W", 0.3001, 0.9094, 0.0409], ["S", 0.9692, 0.5768, 0.9762], ["S", 0.9678, 0.5788, 0.1047], ["W", 0.1338, 0.076, 0.0412], ["S", 0.8005, 0.7436, 0.9747], ["S", 0.8018, 0.744, 0.1059], ["W", 0.3013, 0.4096, 0.0413], ["S", 0.9679, 0.0769, 0.9756], ["S", 0.9663, 0.0761, 0.1062], ["W", 0.4677, 0.7428, 0.0409], ["S", 0.1345, 0.4093, 0.9762], ["S", 0.1337, 0.4097, 0.1067], ["W", 0.4663, 0.2424, 0.041], ["S", 0.1353, 0.9112, 0.975], ["S", 0.1338, 0.9089, 0.1062], ["W", 0.6344, 0.5769, 0.0407], ["S", 0.2997, 0.2424, 0.9757], ["S", 0.3001, 0.2426, 0.1069], ["W", 0.8006, 0.9101, 0.0404], ["S", 0.4671, 0.5759, 0.9754], ["S", 0.4684, 0.5767, 0.1065], ["W", 0.635, 0.0768, 0.0396], ["S", 0.3015, 0.7432, 0.9754], ["S", 0.3012, 0.7437, 0.1068], ["W", 0.8009, 0.4084, 0.0408], ["S", 0.4661, 0.0766, 0.9748], ["S", 0.4689, 0.076, 0.1053], ["W", 0.9684, 0.7453, 0.0399], ["S", 0.6337, 0.409, 0.9755], ["S", 0.6346, 0.4096, 0.1059], ["W", 0.9664, 0.2426, 0.0411], ["S", 0.6337, 0.9087, 0.9748], ["S", 0.6346, 0.911, 0.1058], ["O", 0.063, 0.4978, 0.5042], ["Tb", 0.2597, 0.4677, 0.5252], ["Tb", 0.0973, 0.2712, 0.6479], ["Tb", 0.925, 0.5878, 0.3531], ["O", 0.5196, 0.8646, 0.8065], ["Tb", 0.9165, 0.5626, 0.5502], ["O", 0.6766, 0.6481, 0.254], ["O", 0.8685, 0.5167, 0.849], ["Tb", 0.279, 0.3711, 0.7845], ["O", 0.2062, 0.5203, 0.8429], ["O", 0.3881, 0.2319, 0.4642], ["O", 0.0507, 0.9866, 0.228], ["O", 0.419, 0.3226, 0.8393], ["Tb", 0.722, 0.4768, 0.2315], ["Tb", 0.3764, 0.194, 0.6883], ["O", 0.8711, 0.5853, 0.4519], ["Tb", 0.299, 0.7193, 0.7884], ["O", 0.0422, 0.9352, 0.5324], ["O", 0.4263, 0.666, 0.3434], ["O", 0.0425, 0.2311, 0.2417], ["O", 0.8757, 0.8455, 0.8038], ["O", 0.4914, 0.3401, 0.2616], ["Tb", 0.0126, 0.8815, 0.6236], ["O", 0.5824, 0.0514, 0.6618], ["Tb", 0.7113, 0.2531, 0.6098], ["Tb", 0.9752, 0.3777, 0.8059], ["Tb", 0.9686, 0.7099, 0.7853], ["Tb", 0.4965, 0.5218, 0.3095], ["Tb", 0.9414, 0.087, 0.5294], ["O", 0.2074, 0.5001, 0.6193], ["O", 0.6087, 0.9117, 0.4048], ["O", 0.7289, 0.3503, 0.527], ["O", 0.7557, 0.9798, 0.7423], ["Tb", 0.2182, 0.8968, 0.3574], ["O", 0.995, 0.0403, 0.6749], ["Tb", 0.9508, 0.831, 0.452], ["Tb", 0.8701, 0.8355, 0.2792], ["Tb", 0.8387, 0.0539, 0.3938], ["O", 0.3131, 0.0514, 0.2169], ["O", 0.3258, 0.3661, 0.6872], ["Tb", 0.5385, 0.9014, 0.3176], ["Tb", 0.079, 0.6139, 0.2251], ["Tb", 0.6312, 0.3686, 0.8125], ["O", 0.6521, 0.7109, 0.6808], ["O", 0.0516, 0.2316, 0.8394], ["O", 0.9666, 0.8105, 0.3577], ["O", 0.0499, 0.5043, 0.2985], ["O", 0.1348, 0.7339, 0.5829], ["Tb", 0.2456, 0.198, 0.2584], ["O", 0.0935, 0.0311, 0.8732], ["Tb", 0.738, 0.5569, 0.6725], ["Tb", 0.5412, 0.2186, 0.3319], ["O", 0.14, 0.668, 0.3933], ["Tb", 0.8709, 0.2772, 0.2785], ["O", 0.571, 0.5139, 0.3907], ["O", 0.6502, 0.2653, 0.4168], ["O", 0.7132, 0.5571, 0.7646], ["O", 0.9334, 0.2838, 0.3726], ["Tb", 0.3858, 0.8896, 0.6152], ["Tb", 0.6533, 0.7565, 0.7738], ["O", 0.063, 0.5718, 0.7578], ["Tb", 0.1977, 0.5062, 0.3615], ["O", 0.5239, 0.7921, 0.6052], ["O", 0.2827, 0.8117, 0.2731], ["O", 0.7479, 0.2514, 0.7999], ["O", 0.8773, 0.4606, 0.6331], ["Tb", 0.2669, 0.0709, 0.5276], ["O", 0.4164, 0.5953, 0.7613], ["O", 0.379, 0.7003, 0.4865], ["O", 0.8825, 0.4172, 0.206], ["Tb", 0.5282, 0.6849, 0.4319], ["O", 0.8726, 0.1787, 0.6068], ["O", 0.8026, 0.6569, 0.5867], ["Tb", 0.873, 0.3498, 0.4524], ["Tb", 0.6551, 0.7229, 0.5573], ["O", 0.1589, 0.2393, 0.5555], ["Tb", 0.6044, 0.0567, 0.7592], ["Tb", 0.4104, 0.6047, 0.6702], ["O", 0.2686, 0.362, 0.3223], ["O", 0.3182, 0.7473, 0.6929], ["O", 0.5862, 0.3338, 0.6539], ["O", 0.0212, 0.0684, 0.4354], ["O", 0.7723, 0.9548, 0.3107], ["O", 0.193, 0.9161, 0.448], ["O", 0.1971, 0.8481, 0.8097], ["Tb", 0.981, 0.0616, 0.7673], ["Tb", 0.5527, 0.0481, 0.4543], ["Tb", 0.7393, 0.9655, 0.6519], ["O", 0.0575, 0.3046, 0.7364], ["Tb", 0.0911, 0.6017, 0.6671], ["Tb", 0.2893, 0.0759, 0.8277], ["O", 0.9382, 0.6696, 0.259], ["O", 0.2778, 0.1168, 0.3364], ["O", 0.9712, 0.7219, 0.6916], ["Tb", 0.2346, 0.2296, 0.4055], ["O", 0.4108, 0.9772, 0.5281], ["O", 0.8343, 0.9153, 0.5854], ["O", 0.791, 0.1311, 0.4759], ["O", 0.2116, 0.1392, 0.7598], ["O", 0.4736, 0.1596, 0.7659], ["O", 0.2689, 0.0296, 0.6229], ["O", 0.7434, 0.8093, 0.4721], ["O", 0.638, 0.122, 0.2836], ["O", 0.7537, 0.4055, 0.3109], ["Tb", 0.5991, 0.4159, 0.4675], ["O", 0.236, 0.417, 0.4359], ["O", 0.4988, 0.5313, 0.5107], ["Tb", 0.2078, 0.7339, 0.4853], ["O", 0.443, 0.9997, 0.3712], ["H", 0.9966, 0.1525, 0.2162], ["H", 0.3003, 0.8937, 0.25], ["H", 0.4108, 0.0918, 0.2071], ["H", 0.1103, 0.9568, 0.2097], ["H", 0.0625, 0.1693, 0.8658], ["H", 0.005, 0.9465, 0.8642], ["H", 0.8947, 0.5424, 0.8873], ["H", 0.2224, 0.498, 0.8799]]}, "definitions": "The barrier for holes is the channel's valence edge less the insulator's, and that for electrons is the insulator's conduction edge less the channel's. By our own rule, the glass's valence edge passes over one filled level for every 20 anions, which in oxides usually puts it 0.2 to 0.7 eV under the highest, and with nitrogen can put it further. Its conduction edge passes over up to as many empty levels that are spread over fewer than ten atoms.", "run_times": ["r²SCAN and HSE06 on the channel in our DFT code, 2 runs (3 to 12 atoms): 22 to 28 s each on 16 vCPUs (AMD EPYC, Intel Xeon).", "melt, quench and vibrations of the glass with PET-MAD, 6 runs (95 atoms): 2,027 to 2,539 s each on 4 vCPUs (AMD EPYC).", "r²SCAN relaxation of the glass in our DFT code, 6 runs (95 atoms): 109 to 561 s each on 16 vCPUs (AMD EPYC, Intel Xeon).", "levels of the glass in our DFT code, once with HSE06 and twice with dielectric-dependent PBE0, 6 runs (95 atoms): 208 to 405 s each on 16 vCPUs (AMD EPYC).", "melt and quench of the film with PET-MAD, 16 runs (117 atoms): 1,512 to 6,710 s each on 4 vCPUs (AMD EPYC).", "relaxation of the sheet on the film with PET-MAD and D3, 16 runs (153 atoms): 226 to 657 s each on 4 vCPUs (AMD EPYC, Intel Xeon).", "r²SCAN+rVV10 relaxation of the stack in our DFT code, 16 runs (153 atoms): 69 to 399 s each on 16 vCPUs (AMD EPYC, Intel Xeon)."]}